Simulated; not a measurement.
{"formula": "SrAl12O19", "space_group": "P6_3/mmc", "property": "band gap", "method": {"name": "HSE06, without phonons or spin–orbit coupling, but for the values that name the coupling", "program": "dft"}, "values": {"band_gap_eV": 6.55, "gap_type": "direct", "valence_top_at": "Γ", "conduction_bottom_at": "Γ", "least_direct_gap_eV": 6.55, "band_gap_with_spin_orbit_eV": 6.55}, "measured": ["Measured: band gap 7.6 eV (magnetoplumbite, approximate)."], "structure": {"cell": {"a": 5.572, "c": 21.921}, "sites": [["Sr", "2c", "1/3", "2/3", 0.25], ["Al", "2a", 0, 0, 0], ["Al", "2b", 0, 0, 0.25], ["Al", "4f", "1/3", "2/3", 0.5284], ["Al", "4f", "1/3", "2/3", 0.6906], ["Al", "12k", 0.1682, 0.3364, 0.1088], ["O", "4e", 0, 0, 0.1496], ["O", "4f", "1/3", "2/3", 0.0543], ["O", "6h", 0.8184, 0.6368, 0.25], ["O", "12k", 0.1548, 0.3096, 0.552], ["O", "12k", 0.4976, 0.9952, 0.1482]], "relaxed_in": "r²SCAN", "starting_structure": "a calculated one from the Materials Project"}, "ground_state": {"method": "r²SCAN", "program": "dft", "energy_above_hull_meV_per_atom": 0, "band_gap_eV": 5.56, "magnetic_order": "none"}, "notes_on_the_results": {"notes": ["Spin–orbit coupling doesn't change the gap in r²SCAN on this structure, and so is taken not to change HSE06's."], "on_the_method": {"known_error": "In our tests on 19 crystals other than halides to which it gave over 6 eV, HSE06 missed the measured gap, mostly an edge of absorption, by 0.65 eV on average, and was usually too narrow."}}, "run_times": {"this_property": ["HSE06 single point (64 atoms, 16 k-points): 54 s on 16 vCPUs (AMD EPYC).", "r²SCAN+SOC single point with band energies (64 atoms, 32 k-points, with a search for the band edges): 15 min on 16 vCPUs (Intel Xeon).", "Together these used 4.1 vCPU-hours.", "Of these, the runs added for a study of the band edges with spin–orbit coupling used 3.9 vCPU-hours."]}}